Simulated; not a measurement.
{"formula": "BiSbTe3", "space_group": "R3m", "property": "point defect", "of": {"defect": "Bi on Sb's site"}, "method": {"name": "DD-RSH-CAM supercell at one k-point, with the atoms held where r²SCAN+rVV10 left them after a search in PBEsol, and corrected for its size", "program": "VASP 6.6.1, with our DFT code for the band gap and the permittivities, and pydefect 0.10.1 for the correction", "known_error": "This sort of defect wasn't checked systematically, but donors' levels deeper than 0.1 eV were 0.4 eV from measured ones on average, and anion vacancies' 0.2 eV."}, "notes": ["Those differ slightly, which adds to the error of any difference between the runs, and can by itself fail a check.", "An electron that might trap itself beside it wasn't sought. Only the nearest neighbours are listed, so longer bonds may be left out.", "The remaining notes are on the crystal's structure and ground state.", "Without spin–orbit coupling, the gap in r²SCAN+rVV10 of a compound of Pb, Bi or Po can be far wider than the real one, as it is in PbTe and Bi₂Te₃.", "With spin–orbit coupling a gap in r²SCAN+rVV10 is usually too narrow, so it needn't be nearer the real one than the gap without."], "caution": "Some of these results are doubtful; see the notes after them.", "values": {"host_band_gap_eV": 0.5, "stable_charges": [0], "transition_levels": []}, "structure": {"cell": {"a": 4.338, "c": 31.251}, "sites": [["Bi", "3a", 0, 0, 0], ["Sb", "3a", 0, 0, 0.2046], ["Te", "3a", 0, 0, 0.3893], ["Te", "3a", 0, 0, 0.6006], ["Te", "3a", 0, 0, 0.8181]], "relaxed_in": "r²SCAN+rVV10", "starting_structure": "a calculated one from the Materials Project"}, "ground_state": {"method": "r²SCAN+rVV10", "program": "our DFT code", "energy_above_hull_meV_per_atom": 2, "magnetic_order": "none"}, "notes_on_the_results": {"notes": ["Charges from +2 to −2 were calculated, in a supercell of 50 atoms whose images lie 11.5 Å apart. There, at one mean-value k-point, away from Γ, VASP relaxed 13 defect structures with PBEsol, and then, with r²SCAN+rVV10, the best at each charge that the defect held. A relaxation stops, often at its first step in the second functional, once it is predicted to gain under 4 meV more in the first or 8 meV in the second, and that gain is counted. One that runs out of steps may have up to 50 meV left. The size correction (after Kumagai and Oba) uses a static permittivity of 23 to 150 by axis, from our DFT code's perturbation theory with r²SCAN. That functional gives this crystal a direct gap of only 0.51 eV, so the permittivity is a rough one, from a coarse k-mesh that avoids the points of high symmetry.", "VASP then ran DD-RSH-CAM on one of the defect's structures and on the perfect cell, with the atoms held. Those are the states that were stable in r²SCAN or might become so, and the hybrid hasn't tested any other charge. The valence-band top is the perfect cell's highest level, moved by r²SCAN's step from its k-point to the true top, and the gap of 0.5 eV is DD-RSH-CAM's by our DFT code. Spin–orbit coupling is left out, and may narrow that gap by up to about 1 eV. DD-RSH-CAM's share of exact exchange falls from 100% at short range to 3% at long range, which is the inverse of the crystal's electronic permittivity, and is half way between at 0.4 Å.", "The defect is neutral at every Fermi level, with no level found in the gap. No positive state was found to be stable in the gap. No negative state was found to be stable in the gap.", "Counting from the valence-band top, the study from r²SCAN+rVV10's energies, in HSE06's gap of 0.6 eV, has no level in the gap.", "At a charge of 0, it has 6 Te at 3.07 to 3.23 Å, where Sb had 6 Te at 3.01 to 3.18 Å."]}, "run_times": {"this_property": ["Our DFT code, r²SCAN DFPT permittivity and Born charges with their ground state (5 atoms, 338 k-points, further k-points of its own for the field's response): 64 s on 16 vCPUs (AMD EPYC).", "Our DFT code, RPA@r²SCAN dielectric matrix at one q-point with its ground state (5 atoms, 4 k-points, 708 empty bands, 150 eV screening cutoff): 9 s on 16 vCPUs (AMD EPYC).", "Our DFT code, DD-RSH-CAM single point (5 atoms, 100 k-points): 39 s on 16 vCPUs (AMD EPYC).", "Our DFT code, DD-RSH-CAM's screened stand-in single point with band energies (5 atoms, 100 k-points, bands at 9 k-points): 2.2 min on 16 vCPUs (AMD EPYC).", "Our DFT code, r²SCAN single point, 2 runs (5 atoms): 9 s (64 k-points) and 10 s (338 k-points) on 4 vCPUs.", "Our DFT code, r²SCAN single point with band energies, 4 runs (5 atoms): from 8 s (144 k-points, bands at 14 k-points) to 15 s (144 k-points, bands at 88 k-points) on 4 vCPUs, summing to 39 s.", "Our DFT code, HSE06 single point with band energies (5 atoms, 100 k-points, bands at 9 k-points): 97 s on 16 vCPUs (AMD EPYC).", "Our DFT code, r²SCAN DFPT permittivity and Born charges with their ground state (5 atoms, 50 k-points): 2.5 min on 4 vCPUs (AMD EPYC).", "Our DFT code, r²SCAN DFPT Γ-point phonons with their ground state (5 atoms, 50 k-points): 6.8 min on 4 vCPUs (Intel Xeon 6975P-C).", "pydefect, finite-size charge corrections, 12 runs: 2 to 3 s each on 4 vCPUs (Intel Xeon), summing to 31 s.", "Its runs, timed or not, include those on the perfect crystal, and the semilocal search for the defect's structures."]}}